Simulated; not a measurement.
{"formula": "ZrTi4N2", "space_group": "R-3m", "property": "Bader charges", "method": {"name": "r²SCAN, with Bader's analysis of the density", "program": "our DFT code", "known_error": "In our tests on over 100 crystals, our DFT code's and VASP's mean charges of an element differed by 0.01 e in the median, and by about 0.3 e at most, in perchlorates, where our DFT code's match a calculation with all the electrons."}, "notes": ["Sites are numbered by element in the order of the structure's list, and are given only where an element's atoms differ by 0.05 e or more.", "A Bader charge is not an oxidation state: in a salt it's usually smaller, and in an alloy it also counts how the atoms share the space.", "Our own script averages the atoms' charges, and gives any maximum of the density on a bond between two like atoms of a non-metal or metalloid to those atoms.", "Electrons between the atoms, as in an electride, count as an atom's unless the density has a maximum there."], "caution": "The crystal's structure or ground state is in some doubt; see the notes after the results.", "structure": {"cell": {"a": 3.007, "c": 37.356}, "sites": [["Zr", "3a", 0, 0, 0], ["Ti", "6c", 0, 0, 0.1334], ["Ti", "6c", 0, 0, 0.4053], ["N", "6c", 0, 0, 0.2312]], "relaxed_in": "r²SCAN", "starting_structure": "a calculated one from the Alexandria database"}, "values": {"mean_charges_e": {"Zr": -0.13, "Ti": 1.01, "N": -1.95}, "charges_of_unlike_sites_e": {"Ti1": 0.97, "Ti2": 1.05}, "mean_basin_volumes_Å3": {"Zr": 23.0, "Ti": 12.8, "N": 11.6}, "electrons_outside_the_atoms_per_formula_unit": 0.02}, "ground_state": {"method": "r²SCAN", "program": "our DFT code", "energy_above_hull_meV_per_atom": 102, "magnetic_order": "antiferromagnetic", "kind_of_order_is_decided_in_this_method": false}, "notes_on_the_results": {"notes": ["The density has maxima away from the nuclei, whose 0.02 electrons per formula unit belong to no atom.", "The remaining notes are on the crystal's structure and ground state.", "The magnetic order is undecided, since the lowest states are too close to rank with confidence. DFT often gives a metal weak moments that the real one lacks, so this one's may not be real."]}, "run_times": {"this_property": ["Our DFT code, r²SCAN single point with Bader charges (14 atoms, 512 k-points, spin-polarised): 31 s on 16 vCPUs (AMD EPYC)."]}}